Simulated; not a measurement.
{"formula": "Hf2NbSe6", "space_group": "C2/m", "property": "orbital make-up of the electronic states", "method": {"name": "r²SCAN+rVV10, with Löwdin's projections of the states", "program": "our DFT code", "known_error": "In our tests on 61 crystals, our DFT code and VASP agreed within 0.05 eV on a centre and 1 point on a share nine times in ten, but another choice of orbitals often changes a share by 10 to 60% of itself, and typically moves a centre by 0.1 eV, or by 0.3 for an early metal's d and 0.7 for a metal's p."}, "notes": ["Our DFT code projects the states on free atoms' orbitals, made orthogonal by Löwdin's method, and our own script averages over energy, so counts and shares are approximate.", "A shell's centre is the mean energy of the middle 80% of its filled states, over all its element's atoms, and its marks are the means around their 10% and 90% points. Its count includes its share of the bonds, so a formally empty shell has one too.", "Energies are from the Fermi level, and states are counted down to −17 eV. A shell may have gaps between its marks, so its centre is a mean and needn't be a level. Weight in a distant band can pull a mark far out, and the centre too.", "Densities of states are of both spins, and are converged to about 5%, except beside narrow peaks and in dips. Those at the Fermi level are averaged over about 0.1 eV, so beside a steep edge they take in its tail.", "The rest of the states lies in shells that aren't named, such as most elements' outer s, or in no orbital, as between the atoms. Most metals' empty p shells aren't projected on, so their neighbours' counts and shares take in part of that weight.", "These states are calculated without spin–orbit coupling, which would split Hf 5d and Se 4p."], "caution": "The crystal's structure or ground state is in some doubt; see the notes after the results.", "structure": {"cell": {"a": 16.506, "b": 3.657, "c": 7.672, "beta": 106.51}, "sites": [["Hf", "4i", 0.3352, 0, 0.6693], ["Nb", "2a", 0, 0, 0], ["Se", "4i", 0.1648, 0, 0.0788], ["Se", "4i", 0.1661, 0, 0.5821], ["Se", "4i", 0.5025, 0, 0.7558]], "relaxed_in": "r²SCAN+rVV10", "starting_structure": "a calculated one from the Alexandria database"}, "values": {"filled_shells": {"Hf 5d": {"electrons_per_atom": 2.7, "centre_eV": null, "lower_mark_eV": null, "upper_mark_eV": -1.9}, "Nb 4d": {"electrons_per_atom": 3.9, "centre_eV": null, "lower_mark_eV": null, "upper_mark_eV": -0.6}, "Se 4p": {"electrons_per_atom": 4.4, "centre_eV": -3.23, "lower_mark_eV": -5.0, "upper_mark_eV": -1.6}}, "states_at_the_fermi_level_per_eV_per_atom": 0.35, "mean_states_per_eV_per_atom_in_ranges_from_the_fermi_level": {"−1.5 to 0 eV": 0.23, "−0.3 to 0 eV": 0.28, "0 to 0.3 eV": 0.41, "0 to 1.5 eV": 0.45}, "shares_at_the_fermi_level_percent": {"Nb 4d": 50, "Se 4p": 25, "Hf 5d": 20, "the rest": 5}, "states_at_the_fermi_level_per_eV_per_atom_of_its_element": {"Hf 5d": 0.31, "Nb 4d": 1.56, "Se 4p": 0.13}}, "ground_state": {"method": "r²SCAN+rVV10", "program": "our DFT code", "energy_above_hull_meV_per_atom": 59, "magnetic_order": "antiferromagnetic", "kind_of_order_is_decided_in_this_method": false}, "notes_on_the_results": {"notes": ["Part of Hf 5d lies far down, among the s bands, which pull its lower mark down to −11.2 eV, and can pull its centre too, which comes out at −4.05 eV, so neither is given as a value.", "Part of Nb 4d lies far down, among the s bands, which pull its lower mark down to −8.5 eV, and can pull its centre too, which comes out at −3.47 eV, so neither is given as a value.", "Within 1.5 eV of the Fermi level the density of states, per eV and atom and averaged over about 0.1 eV, is highest (0.62) at +0.40 eV. Within 1.5 eV of the Fermi level it is lowest (0.071) at −0.55 eV.", "The remaining notes are on the crystal's structure and ground state.", "The magnetic order is undecided, since the lowest states are too close to rank with confidence. DFT often gives a metal weak moments that the real one lacks, so this one's may not be real."]}, "run_times": {"this_property": ["Our DFT code, r²SCAN+rVV10 single point with density of states, 3 runs (18 atoms, 18×18×18 k-mesh for the density of states, spin-polarised): from 26 min (10×10×10 k-mesh) to 71 min (15×15×15 k-mesh) on 32 vCPUs (Intel Xeon), summing to 2.7 h."]}}